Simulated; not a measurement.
{"formula": "Lu3B5O12", "space_group": "Pmna", "property": "point defect", "of": {"defect": "Zr on Lu's site", "site": ["Lu", "4e", 0.1322, 0, 0]}, "method": {"name": "HSE06 supercell at one k-point, with the atoms held where r²SCAN left them after a search in PBEsol, and corrected for its size", "program": "VASP 6.6.1, with our DFT code for the band gap and the permittivities, and pydefect 0.10.1 for the correction"}, "notes": ["Charges from +1 to −1 were calculated, in a supercell of 160 atoms whose images lie 9.1 Å apart. There, at one mean-value k-point, away from Γ, VASP relaxed eleven defect structures with PBEsol, and then, with r²SCAN, the best at each charge that the defect held. A relaxation stops, often at its first step in the second functional, once it is predicted to gain under 4 meV more in the first or 8 meV in the second, and that gain is counted. One that runs out of steps may have up to 50 meV left. The size correction (after Kumagai and Oba) uses a static permittivity of 9.6 to 10.1 by axis. Of two sites it is on the one that is lowest at a charge of +1, by 0.26 eV in PBEsol. Its other charges were started only there, and on another site its levels may differ.", "Where Zr has a partly filled d or f shell, its levels are less sure, since its structures and spins come from semilocal functionals, and a hybrid too can misplace such a shell.", "Only the nearest neighbours are listed, so longer bonds may be left out.", "The remaining notes are on the crystal's structure and ground state.", "The measured crystal that matches it was made under high pressure, and may be only metastable at normal pressure.", "The gap in r²SCAN is typically 20 to 30% too narrow, by our tests."], "caution": "Some of these results are doubtful; see the notes after them.", "values": {"host_band_gap_eV": 7.17, "stable_charges": [1, 0], "transition_levels": [{"charges": "+1/0", "above_valence_band_eV": 4.82, "below_conduction_band_eV": 2.35}]}, "structure": {"cell": {"a": 12.728, "b": 4.573, "c": 12.424}, "sites": [["Lu", "4e", 0.1322, 0, 0], ["Lu", "8i", 0.1354, 0.0028, 0.3064], ["B", "4f", 0.3384, 0.5, 0], ["B", "4h", 0, 0.4575, 0.3736], ["B", "4h", 0, 0.4628, 0.1492], ["B", "8i", 0.2019, 0.4677, 0.8491], ["O", "4g", 0.25, 0.66, 0.25], ["O", "4h", 0, 0.2394, 0.6398], ["O", "4h", 0, 0.242, 0.0697], ["O", "4h", 0, 0.3043, 0.2613], ["O", "8i", 0.0949, 0.3396, 0.855], ["O", "8i", 0.0959, 0.335, 0.4257], ["O", "8i", 0.2041, 0.2215, 0.1517], ["O", "8i", 0.2331, 0.3087, 0.5644]], "relaxed_in": "r²SCAN", "starting_structure": "a measured one from the Crystallography Open Database"}, "ground_state": {"method": "r²SCAN", "program": "our DFT code", "energy_above_hull_meV_per_atom": 0, "magnetic_order": "none"}, "notes_on_the_results": {"notes": ["VASP then ran HSE06 on three of the defect's structures and on the perfect cell, with the atoms held. Those are the states that were stable in r²SCAN or might become so, with any other spin that lay lowest in PBEsol but that neither of the two could hold, and the hybrid hasn't tested any other charge. The valence-band top is the perfect cell's highest level, moved by r²SCAN's step from its k-point to the true top, and the gap of 7.2 eV is HSE06's by our DFT code.", "As the Fermi level rises through the gap, the defect's charge goes from +1 to 0. (+1/0) lies 4.82 eV above the valence-band top and 2.35 eV below the conduction-band bottom. No negative state was found to be stable in the gap (though the crossing (0/−1) lies only 0.04 eV inside the conduction band).", "Counting from the valence-band top, the study from r²SCAN's energies, in the same gap, has (+1/0) at 4.90 eV; (0/−1) at 7.07 eV.", "At a charge of +1, it has 8 O at 2.08 to 2.37 Å, where Lu had 8 O at 2.19 to 2.43 Å. At a charge of 0, with one unpaired electron and 95% of the atoms' spin on one Zr, it has 8 O at 2.18 to 2.42 Å, where Lu had 8 O at 2.19 to 2.43 Å.", "HSE06 often makes so wide a gap too narrow, by a few tenths of an eV or, in the widest, by over 2 eV, so levels may lie further from one edge or both than is given, and one just inside the true gap may be missed."], "on_the_method": {"known_error": "Twenty donors' levels were 0.13 eV from measured ones on average, but the eight deeper than 0.1 eV were 0.3 off and the worst 1.2."}}, "run_times": {"this_property": ["Our DFT code, r²SCAN single point (80 atoms, 12 k-points): 9 s on 16 vCPUs (AMD EPYC).", "Our DFT code, HSE06 single point with band energies (80 atoms, 8 k-points, bands at 2 k-points): 5.3 min on 32 vCPUs (Intel Xeon).", "Our DFT code, r²SCAN single point with band energies (80 atoms, 32 k-points, bands at 4 k-points): 22 s on 16 vCPUs (AMD EPYC).", "Our DFT code, r²SCAN DFPT Γ-point phonons, permittivity and Born charges with their ground state (80 atoms, 12 k-points, further k-points of its own for the field's response): 4.2 min on 16 vCPUs (AMD EPYC).", "pydefect, finite-size charge corrections, 13 runs: 2 to 4 s each on 4 vCPUs (AMD EPYC), summing to 33 s.", "Its runs, timed or not, include those on the perfect crystal, and the semilocal search for the defect's structures."]}}